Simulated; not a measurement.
{"formula": "Ce3Ga3Ge2O10S3", "space_group": "P-62c", "property": "relaxed structure and ground state", "method": {"name": "rVV10", "program": "VASP 6.6.1", "in_general": "The crystal is relaxed with density functional theory in VASP, a plane-wave PAW code, using rVV10, a nonlocal van der Waals functional, with spin. DFT starts from a learned potential's guess (PET-MAD or PET-OMat) where that lies near the starting structure, and from the starting structure too where the guess goes far. A few collinear magnetic orders are tried wherever a moment survives, and the relaxation keeps the starting symmetry unless such an order lowers it. All this is at 0 K, for perfectly ordered crystals, without zero-point energy, spin–orbit coupling or a Hubbard U. VASP gives the energies, forces and stresses, and our own optimiser moves the atoms and the cell, with the stress corrected for the finite cutoff.", "caveats": ["A partly filled f shell can have several states, which VASP didn't search, so this one may not be the lowest. We haven't tested this functional against measurements on such crystals.", "The ground state's runs didn't search the filling of the open d or f shell, so a state of lower energy, perhaps with a gap, may have been missed.", "The starting structure is from Yan et al., Dalton Transactions, 2025, doi:10.1039/d5dt01100k."]}, "notes": ["Ce's 4f electrons are in the valence. Functionals often place such levels poorly, and we haven't tested rVV10 on them.", "A partly filled f shell can have several states, which VASP didn't search, so this one may not be the lowest. We haven't tested this functional against measurements on such crystals."], "caution": "Some of these results are doubtful; see the notes after them.", "structure": {"cell": {"a": 10.229, "c": 7.457}, "sites": [["Ce", "6h", 0.0271, 0.3829, 0.25], ["Ga", "6g", 0.809, 0, 0], ["Ge", "4f", "1/3", "2/3", 0.0063], ["O", "2c", "1/3", "2/3", 0.25], ["O", "6g", 0.1789, 0, 0], ["O", "12i", 0.1584, 0.5026, 0.5374], ["S", "6h", 0.0179, 0.6892, 0.25]], "relaxed_in": "rVV10", "starting_structure": "a measured one, from a paper's table", "before_relaxation": {"space_group": "P-62c", "cell": {"a": 10.099, "c": 7.474}, "sites": [["Ce", "6h", 0.0232, 0.3805, 0.25], ["Ga", "6g", 0.8097, 0, 0], ["Ge", "4f", "1/3", "2/3", 0.0131], ["O", "2c", "1/3", "2/3", 0.25], ["O", "6g", 0.177, 0, 0], ["O", "12i", 0.1599, 0.5038, 0.5337], ["S", "6h", 0.014, 0.6902, 0.25]]}}, "values": {"volume_Å3_per_atom": 16.09, "density_g_per_cm3": 5.07, "formation_energy_eV_per_atom": -2.211, "band_gap_eV": 0.0, "magnetic_order": "ferromagnetic", "net_spin_moment_μB_per_formula_unit": 2.99, "largest_atomic_spin_moment_μB": 0.91}, "notes_on_the_results": {"notes": ["Relaxed Ce₃Ga₃Ge₂O₁₀S₃: space group P-62c, 42 atoms in the primitive cell, 16.09 Å³ per atom, 5.07 g/cm³", "Neighbours: Ce has 7 O at 2.35 to 3.02 Å and 2 S at 3.18 and 3.21 Å [1 more S at 3.89 Å]. Ga has 2 O at 1.90 Å (113° apart) and 2 S at 2.29 Å [GaO₂S₂ tetrahedron, angles 105 to 113°]. Ge has 4 O (3 at 1.77 and 1 at 1.82 Å) [GeO₄, with angles of 101 and 117°]. O1 has 2 Ge at 1.82 Å (180° apart) and 3 Ce at 3.02 Å. O2 has 2 Ga at 1.90 Å (127° apart) and 2 Ce at 2.71 Å. O3 has 1 Ge at 1.77 Å and 2 Ce at 2.35 and 2.50 Å. S has 2 Ga at 2.29 Å (109° apart) and 2 Ce at 3.18 and 3.21 Å. The shortest Ga–Ga distance is 3.38 Å, Ce–Ge 3.53 Å, Ge–Ge 3.64 Å, Ce–Ga 3.66 Å and Ce–Ce 3.76 Å.", "Formation energy: −2.211 eV per atom, from fcc Ce (space group Fm-3m), α-Ga (space group Cmce), Ge (space group Fd-3m), O₂ molecules and orthorhombic S₈ (space group Fddd).", "Magnetism: undecided, since a doubled cell would be over our limit of 80 atoms, and so no order that alternates from cell to cell was tried. The results here are for the lowest order that was found without doubling the cell, which is ferromagnetic, with a net moment of 2.99 μB per formula unit (μ₀M = 0.103 T). There too, the lowest states are too close to rank with confidence. The moments within atomic spheres, whose radii are about 0.4 of each atom's shortest bond and so grow with it, are Ce 0.91 μB.", "This is the lowest state found from five collinear starts. On the structure relaxed from parallel spins, rougher runs with fewer k-points give the states these energies in meV per Ce, by the share of Ce–Ce pairs that are opposed: parallel, 0; none at 3.76 Å and 2/3 at 5.24 Å, +1.7; 2/3 at 3.76 Å and 2/3 at 5.24 Å, +21; all at 3.76 Å and none at 5.24 Å, +29. With the full k-points, and relaxed only where that promised a gain, the best other state lies 1.8 meV per Ce higher. The list leaves out the state without moments, which lies at +256.", "Band gap (rVV10): none, so it is a metal. Its Fermi level lies about 0.1 eV above a gap of about 2.7 eV, with 6 electrons between them for every 42 atoms. The density of states at the Fermi level, averaged over about 0.1 eV, is 1.19 per eV per atom. Its spin polarisation is 100%, in favour of the majority spin. It is on the verge of being a half-metal, and isn't counted as one: the minority spin has a gap of 2.79 eV, with the Fermi level within 0.05 eV of its upper edge."]}, "run_times": {"this_calculation": ["The learned potential PET-MAD, first guess at the structure, which DFT may not use (42 atoms): 15 s on 4 vCPUs (AMD EPYC).", "VASP, rVV10 single point, 8 runs (42 atoms): from 4.8 min (36 k-points, light settings) to 8.6 h (96 k-points, spin-polarised) on 32 vCPUs, summing to 13 h.", "The learned potential PET-OMat, finite-difference Hessian to precondition DFT's relaxation (42 atoms): 10 s on 4 vCPUs (AMD EPYC).", "VASP, rVV10 relaxation (42 atoms, 36 k-points, spin-polarised, 5 steps): 66 min on 32 vCPUs (AMD EPYC).", "VASP, rVV10 single point with band energies (42 atoms, 96 k-points, bands at 54 k-points, spin-polarised): 3.1 h on 32 vCPUs (Intel Xeon).", "Together these used 558 vCPU-hours."]}}